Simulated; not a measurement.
{"formula": "Pu3O4Te", "space_group": "P4/mmm", "property": "magnetic ground state among collinear orders", "method": {"name": "r²SCAN", "program": "dft", "known_error": "On compounds of Ce, Yb and the actinides in our tests, it told rightly whether a magnet has a net moment or is an antiferromagnet in 29 of 41, and gave moments to 30 of 43 that have no magnetic order."}, "notes": ["The moments are spins alone, and a site's is that within a sphere whose radius is about 0.4 of its atom's shortest bond.", "A label such as Pu1 counts that element's sites, in the structure's order.", "The values with spin–orbit coupling rest on a further run, with no atom moved and the spins started along c. All the others leave it out. A small change in an actinide's spin doesn't show that the coupling matters little.", "The polarisation is averaged over about 0.1 eV.", "A partly filled 5f shell has several states in r²SCAN, and a calculation can end in one that is up to 0.1 eV per atom above the lowest, with another gap and another ranking of the magnetic orders. In our tests, r²SCAN's volumes for metals with moments on plutonium ran from 6% too small to 10% too large.", "The moments on plutonium are the spins alone, without the orbital moment, which opposes the spin and is usually as large or larger. The real moments on plutonium, and their order, may be quite different, and in many such metals they vanish. With five 5f electrons plutonium's real moment is about 1 μB at most, and with six it is zero, so a larger spin here doesn't mean a larger real moment.", "Without a U, r²SCAN can turn an insulating oxide or halide with moments into a metal.", "r²SCAN can give a metal moments that are too large, or that the real one lacks, and can choose the wrong order."], "caution": "Some of these results are doubtful; see the notes after them.", "structure": {"cell": {"a": 3.94, "c": 9.089}, "sites": [["Pu", "1a", 0, 0, 0], ["Pu", "2h", 0.5, 0.5, 0.2773], ["O", "4i", 0, 0.5, 0.1515], ["Te", "1b", 0, 0, 0.5]], "relaxed_in": "r²SCAN", "starting_structure": "a calculated one from the Alexandria database"}, "values": {"magnetic_order": "ferromagnetic", "kind_of_order_is_decided_in_this_method": false, "net_moment_μB_per_formula_unit": 14.0, "magnetisation_T": 1.16, "site_moments_μB": {"Pu1": 4.11, "Pu2": 4.09, "O": -0.05, "Te": -0.1}, "spin_polarisation_at_fermi_level_percent": 100, "whole_band_gap_of_the_insulating_spin_eV": 2.36, "with_spin_orbit": {"sizes_of_spin_moments_μB": {"Pu": 3.91}, "net_spin_moment_μB_per_formula_unit": 13.52}, "without_it_on_the_same_k_points": {"sizes_of_spin_moments_μB": {"Pu": 4.1}, "net_spin_moment_μB_per_formula_unit": 14.0}, "list_of_orders_from_another_structure_or_filling": [{"order": "spins opposed in half of the Pu1–Pu2 pairs at 3.75 Å, all of the Pu2–Pu2 pairs at 5.05 Å and none at 6.89 Å", "energy_meV_per_magnetic_atom": -140}, {"order": "spins opposed in half of the Pu1–Pu2 pairs at 3.75 Å, none of the Pu2–Pu2 pairs at 5.05 Å and all at 6.89 Å", "energy_meV_per_magnetic_atom": -129}, {"order": "spins opposed in half of the Pu1–Pu2 pairs at 3.75 Å, none of the Pu2–Pu2 pairs at 5.05 Å and none at 6.89 Å", "energy_meV_per_magnetic_atom": -121}, {"order": "parallel spins", "energy_meV_per_magnetic_atom": 0}]}, "ground_state": {"method": "r²SCAN", "program": "dft", "energy_above_hull_meV_per_atom": 0}, "notes_on_the_results": {"notes": ["By their coarse meshes of k-points, the list's energies can be several meV off.", "The magnetic order is undecided, since an order that lay near or below parallel spins in rougher runs has no final run on this structure. The values are for the lowest that has one. The pairs that Te bridges at over 140° are Pu–Te–Pu at 6.89 Å (180°).", "This is the lowest state found from 13 collinear starts. The list's distances and energies, per Pu, are from rougher runs with fewer k-points, on the structure to which parallel spins first relaxed. With the two compared states relaxed and with the full k-points, the best other state (spins opposed in all of the Pu1–Pu2 pairs at 3.75 Å, none of Pu2–Pu2 at 5.05 Å and none at 6.89 Å) lies 5.7 meV per Pu higher. The list leaves out further states, from −74 up.", "Parallel spins gain 176 meV per Pu by a distortion that changes the crystal's symmetry, to which an opposed order led. Much of that gain may come from another filling of the f orbitals, and not from the atoms' moves.", "A distortion to a lower symmetry strains the crystal by up to 0.7% and shifts atoms by up to 0.08 Å, which is averaged out in the structure that is given. Before that averaging, Pu2 has 4 O (1 at 2.23, 2 at 2.28 and 1 at 2.32 Å); Pu1 has 8 O (2 at 2.38, 4 at 2.41 and 2 at 2.42 Å).", "Another order, which lay 74 meV per Pu below parallel spins in the rougher runs, has no final run on this state's structure. So their lead may be smaller.", "The list is from before parallel spins gained 176 meV per Pu, so its differences hold much of that gain, and aren't couplings of the spins.", "It is a half-metal, with its gap in the minority spin. DFT can miss strong correlation in the 5f bands of plutonium, so the real states at the Fermi level may be quite different.", "Spin–orbit coupling takes the ground state's density of states at the Fermi level from 0.77 to 0.59 per eV per atom. So large a change may come from a sharp peak, and is then unreliable."]}}